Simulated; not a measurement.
{"material": "amorphous Co₇₂Ta₁₆B₁₂", "nominal_atomic_percent": {"B": 12.0, "Co": 72.0, "Ta": 16.0}, "how_its_cells_were_made": "The learned potential PET-OMat-S 1.0 cooled 4 melts of about 100 atoms (starting temperature 3800 to 4000 K) at 100 to 110 K/ps, with its pressure corrected to DFT's, to 45% of their starting temperature, and then to 300 K in a few ps. VASP, in r²SCAN at one k-point, with collinear spin from a ferromagnetic start, then relaxed each glass's atoms and volume at 0 K. So fast a quench leaves more disorder than a real glass has, and the composition may really crystallise or unmix.", "cell": "Number 3 of 4. One cell's values scatter about the glass's.", "atoms_in_the_cell": {"B": 12, "Co": 72, "Ta": 16}, "structure": {"method": "A learned potential's quench, relaxed in r²SCAN by VASP.", "cubic_cell_side_angstrom": 10.4, "positions_angstrom": {"B": [[0.05, 9.91, 1.09], [8.68, 6.97, 3.33], [7.71, 10.39, 10.18], [5.96, 4.63, 5.45], [9.99, 6.84, 9.62], [9.18, 3.96, 5.72], [0.67, 1.12, 9.04], [2.64, 5.41, 9.34], [9.36, 3.02, 4.3], [5.39, 6.7, 3.62], [7.64, 4.85, 6.0], [4.17, 3.04, 2.14]], "Co": [[0.92, 8.35, 6.33], [4.93, 2.25, 4.41], [4.83, 6.39, 5.64], [8.4, 0.11, 1.69], [8.33, 9.69, 6.39], [8.32, 3.93, 7.61], [0.62, 0.53, 2.71], [3.36, 8.01, 4.35], [1.4, 9.43, 8.54], [6.4, 2.97, 6.47], [10.08, 9.81, 4.9], [7.46, 8.98, 8.77], [7.39, 1.89, 0.2], [2.23, 6.42, 5.93], [0.41, 2.86, 3.04], [9.8, 8.7, 2.6], [2.05, 9.08, 2.04], [6.91, 7.63, 2.53], [10.16, 4.92, 8.96], [2.47, 6.86, 1.89], [3.12, 4.51, 1.01], [8.78, 1.96, 6.03], [5.77, 9.65, 7.06], [4.8, 6.09, 1.8], [4.58, 5.65, 9.88], [6.1, 2.89, 8.92], [4.17, 9.94, 0.71], [5.61, 3.95, 0.86], [1.09, 4.29, 5.07], [2.79, 1.82, 5.37], [10.1, 4.11, 0.99], [8.83, 1.13, 3.76], [1.21, 4.98, 2.56], [8.61, 2.89, 2.23], [0.7, 8.24, 0.16], [5.83, 10.05, 2.96], [3.19, 5.69, 3.8], [1.83, 0.35, 0.18], [9.67, 8.35, 8.05], [8.2, 6.44, 8.76], [9.66, 10.25, 9.64], [7.13, 6.15, 4.58], [4.25, 10.21, 5.1], [0.6, 1.57, 5.03], [3.79, 3.79, 8.62], [3.66, 9.98, 8.68], [0.26, 3.05, 7.06], [5.75, 0.26, 9.4], [9.13, 7.6, 5.15], [2.21, 10.3, 6.51], [9.54, 6.44, 1.54], [4.45, 8.28, 2.34], [10.17, 1.69, 0.8], [3.64, 6.23, 7.77], [9.54, 2.43, 9.1], [1.18, 5.87, 0.24], [2.82, 3.4, 3.58], [5.29, 7.82, 8.51], [2.25, 1.76, 7.95], [1.88, 9.75, 4.29], [9.41, 5.07, 3.93], [5.21, 4.47, 3.56], [10.32, 0.48, 7.24], [3.62, 8.41, 6.76], [2.07, 2.42, 1.57], [5.83, 8.44, 4.78], [6.37, 9.3, 0.78], [1.34, 6.94, 8.39], [7.91, 9.29, 3.89], [1.79, 4.67, 7.55], [8.69, 8.33, 0.33], [7.37, 3.4, 4.36]], "Ta": [[0.8, 7.06, 3.89], [6.7, 0.73, 5.18], [7.25, 7.5, 6.73], [4.12, 1.97, 10.34], [3.46, 0.77, 2.79], [7.94, 4.29, 10.07], [7.37, 5.12, 2.33], [5.96, 5.16, 7.87], [6.56, 6.9, 0.11], [7.64, 1.13, 8.04], [6.31, 2.01, 2.34], [3.72, 4.1, 6.02], [3.21, 7.78, 10.06], [1.5, 3.29, 9.75], [10.01, 5.92, 6.66], [4.64, 1.5, 7.24]]}}, "density": {"method": "The volume that VASP's r²SCAN gave after the learned potential's quench.", "known_error": "Against 31 measured amorphous metals it was 3% high on average, and its root-mean-square error in a change was 9%.", "g_per_cm3": 10.7}}